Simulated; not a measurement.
{"material": "amorphous SiO₂/largely crystalline HfO₂ with an oxide layer of 75% Eu and 25% Rb", "family": "dipole layers between amorphous silica and largely crystalline hafnia", "design": {"dopant": "Rb", "codopant": "Eu", "share": 75}, "added_cations_1e14_per_cm2": {"Eu": 5.44, "Rb": 1.81}, "method": "Learned potentials made this structure. NEP89 quenched the two films, and PET-MAD relaxed them, and then, with every mass set to 25 u, melted the middle of the stack at 5000 K, held it at 3200 K for 4.5 ps, cooled it to 1400 K in 9 ps and then to 100 K, and relaxed it. r²SCAN in VASP at 420 eV (PAW, Γ point, dipole correction) then relaxed it for up to 12 steps, towards 0.12 eV/Å. Atoms tagged 0 stayed where the potentials put them, and those tagged 2 moved as one body. A threshold shift is the vacuum step of a blank, which is the same stack with a layer of HfO₂, less this stack's. The learned potential is poor for open 4f shells, so it melted Y in place of Eu, and only the DFT relaxation tells the two apart. There Eu is trivalent, with its 4f electrons held in the core, so their levels are left out of the gap. Our DFT code has no PAW file of Eu, Gd or Yb with 4f in the core, so VASP calculated these cells. The undoped ones are our DFT code's.", "check_against_measurements": "This method missed its check: for six elements, differences between mean shifts were 0.32 V off, where 0.25 was allowed and predicting no change gives 0.44. That supports a large change's direction, and not its size. The other quantities are unchecked. No measured shift was compared for Eu. No measured shift was compared for Rb.", "limits": "There is no silicon channel, gate metal or fixed charge, and the layer was put at the interface by hand. The potentials have no explicit long-range electrostatics. PET-MAD's energies favour large dipoles more than r²SCAN's do, so it probably exaggerates differences between layers. The slab's free faces can set its gap. The melt's height is fixed by an assumed volume for each oxide, which the added thickness mostly repeats.", "note": "This is one small glass. Its step scatters from glass to glass by 0.6 to 1.2 V, depending on the layer, so only the mean of many is a prediction. A state's shares are of its weight inside VASP's PAW spheres, and another division would give other shares.", "zero_of_the_shifts": "The blank only adds HfO₂ to HfO₂, which should shift nothing, yet its vacuum step lies 0.26 ± 0.05 V from that of the stack with no layer, for an unknown cause. So the zero of these shifts is unsure by about that much, and those from the blank were mostly more negative than the measured ones.", "threshold_shift_of_all_cells_V": {"mean": -0.809, "standard_error": 0.083, "cells": 127, "mean_from_the_stack_with_no_layer": -0.547}, "r2SCAN": {"vacuum_step_hafnia_less_silica_eV": -0.289, "slab_gap_eV": 3.926, "highest_filled_state_shares": {"O": 0.95, "Si": 0.0, "Hf": 0.05, "Rb": 0.0, "Eu": 0.0}, "lowest_empty_state_shares": {"O": 0.28, "Si": 0.05, "Hf": 0.18, "Rb": 0.01, "Eu": 0.47}, "threshold_shift_V": -1.319, "largest_force_left_eV_per_angstrom": 0.049, "dopants": {"Eu": {"effective_coordination_number": 4.57, "oxygen_bond_angstrom": 2.237, "share_of_its_oxygens_on_Si": 0.46, "share_of_its_oxygens_on_Hf": 0.62}, "Rb": {"effective_coordination_number": 5.83, "oxygen_bond_angstrom": 2.994, "share_of_its_oxygens_on_Si": 0.73, "share_of_its_oxygens_on_Hf": 0.64}}, "Si_O_Si_bridges": 41, "oxygens_on_one_Si": 14, "O_O_bonds": 0}, "structure_from_the_learned_potentials": {"cell_angstrom": [10.5, 10.5, 29.0], "elements": "O O O Si O Si O Si O O O Si Si O Si O Si O O Si O O O Si Si O O O Si Si O Si O Si O Si O Si O Si O O Si O Si O O O O Si O O O O O O O O O O Si O Si O Si O O O O O Si O Hf Hf O Hf O O O O O O Hf O Hf Hf O Hf O Hf O O O O O Hf Hf Hf O O Hf O Hf O O O O Hf Hf O O O Hf O O O Hf O O Hf O O O Hf O O O O O O Hf O Hf O O O Hf O O Hf O O Hf O Rb Eu O Eu O O Eu Eu O Rb O Eu Eu O O O O O", "tags": "111010011010001111101001000000111001010101100100101101010011110010001110222112122122121111221112111212121121212122121122212221212111212212121221111111111111111111", "positions_angstrom": [[2.513, 5.906, 9.76], [4.479, 1.869, 11.952], [4.572, 0.422, 9.68], [3.048, 6.274, 8.278], [5.727, 6.014, 9.773], [3.704, 4.766, 5.813], [3.866, 1.414, 7.323], [4.77, 0.409, 11.307], [3.583, 9.848, 11.894], [5.513, 8.206, 5.198], [6.825, 4.935, 11.918], [8.765, 9.824, 6.131], [5.03, 0.634, 8.14], [2.208, 0.648, 5.374], [10.003, 10.054, 12.98], [6.127, 10.284, 11.838], [5.679, 7.357, 8.811], [1.927, 7.914, 12.006], [8.318, 1.606, 9.703], [8.962, 6.721, 6.322], [5.547, 7.123, 12.214], [8.94, 5.704, 7.602], [10.147, 10.12, 5.286], [2.685, 4.778, 10.896], [7.987, 1.631, 8.118], [7.657, 6.452, 5.352], [0.04, 3.918, 8.759], [5.44, 9.821, 7.249], [5.764, 9.775, 5.642], [8.961, 4.293, 8.398], [2.015, 9.665, 9.862], [5.38, 10.268, 15.228], [1.284, 1.54, 8.639], [3.611, 1.467, 5.723], [2.461, 5.691, 5.21], [5.536, 5.719, 11.337], [8.666, 0.412, 7.321], [9.521, 1.006, 10.546], [1.766, 6.825, 7.457], [1.03, 10.45, 8.843], [6.324, 6.992, 7.396], [8.185, 4.419, 9.786], [4.587, 2.418, 13.521], [6.371, 1.542, 8.19], [6.106, 6.777, 5.79], [8.994, 0.359, 11.941], [8.414, 3.063, 7.468], [5.112, 5.533, 5.387], [0.968, 10.255, 12.319], [1.471, 6.856, 5.848], [6.432, 8.518, 9.579], [10.118, 10.283, 9.656], [4.819, 0.511, 5.046], [3.079, 2.892, 13.963], [8.879, 8.308, 6.727], [4.168, 4.885, 11.545], [3.632, 4.993, 7.434], [3.628, 3.132, 5.4], [1.681, 5.04, 12.137], [0.093, 2.179, 10.823], [2.078, 9.421, 11.447], [6.929, 9.692, 15.043], [1.202, 9.896, 5.793], [1.726, 8.403, 5.313], [8.3, 5.146, 11.231], [1.096, 9.805, 7.397], [4.09, 7.516, 8.477], [7.354, 10.024, 5.314], [9.417, 4.658, 12.248], [2.318, 3.39, 10.162], [0.933, 2.826, 9.568], [10.402, 6.494, 5.58], [4.129, 9.444, 23.52], [9.386, 9.44, 23.532], [5.276, 0.692, 23.954], [0.423, 7.755, 18.23], [9.326, 0.628, 19.475], [0.349, 2.44, 22.135], [8.361, 4.152, 15.588], [5.601, 5.943, 22.134], [5.272, 4.194, 23.949], [7.01, 7.635, 20.353], [4.125, 5.941, 23.519], [8.132, 2.44, 21.949], [8.676, 8.728, 15.211], [1.467, 0.692, 22.417], [6.948, 4.179, 20.276], [5.83, 7.587, 18.623], [4.518, 5.487, 18.858], [8.538, 5.842, 19.72], [0.352, 9.441, 22.136], [8.127, 5.943, 21.948], [1.562, 7.673, 20.271], [5.144, 0.28, 16.735], [7.133, 5.945, 18.311], [1.461, 7.69, 22.413], [6.017, 4.119, 18.361], [8.436, 2.389, 19.864], [5.256, 7.374, 16.743], [2.835, 0.696, 23.892], [1.984, 4.571, 14.16], [0.029, 7.686, 23.947], [2.842, 6.079, 19.81], [5.271, 7.692, 23.95], [2.014, 6.418, 17.979], [9.803, 8.622, 16.769], [8.09, 0.692, 23.91], [2.705, 9.476, 19.775], [4.126, 2.441, 23.521], [6.89, 0.73, 20.332], [2.874, 5.938, 21.93], [9.464, 4.069, 19.724], [1.463, 4.19, 22.414], [2.88, 9.452, 21.932], [7.216, 2.393, 18.222], [5.607, 9.444, 22.14], [5.757, 0.854, 18.521], [1.983, 4.295, 20.218], [2.832, 4.193, 23.888], [9.383, 2.437, 23.531], [0.346, 5.938, 22.131], [8.33, 6.789, 15.041], [8.086, 7.692, 23.905], [6.717, 4.192, 22.431], [0.028, 4.188, 23.949], [1.622, 0.644, 20.334], [2.879, 2.439, 21.931], [0.983, 4.078, 15.778], [2.832, 7.694, 23.882], [6.802, 9.416, 18.426], [8.244, 9.512, 19.868], [0.5, 6.149, 14.376], [9.381, 5.938, 23.53], [4.116, 0.34, 19.487], [8.085, 4.191, 23.905], [8.135, 9.449, 21.949], [9.838, 5.346, 15.922], [0.033, 0.689, 23.952], [4.105, 7.922, 19.588], [6.721, 0.693, 22.434], [9.45, 7.843, 19.629], [5.606, 2.442, 22.141], [6.716, 7.693, 22.432], [9.82, 5.999, 17.798], [7.945, 1.999, 14.001], [3.779, 7.796, 13.33], [1.712, 9.293, 18.085], [6.657, 5.14, 14.856], [4.648, 2.668, 18.635], [3.382, 5.942, 14.504], [7.294, 8.564, 11.472], [2.83, 2.33, 19.776], [5.413, 4.509, 16.482], [1.848, 0.594, 15.904], [9.334, 8.552, 13.012], [10.493, 6.591, 12.37], [3.766, 5.953, 16.696], [9.854, 10.448, 14.51], [4.256, 9.212, 14.744], [5.643, 3.581, 13.775], [5.146, 1.114, 14.334], [8.594, 6.752, 11.069]]}, "structure_after_r2SCAN": {"cell_angstrom": [10.5, 10.5, 29.0], "elements": "O O O Si O Si O Si O O O Si Si O Si O Si O O Si O O O Si Si O O O Si Si O Si O Si O Si O Si O Si O O Si O Si O O O O Si O O O O O O O O O O Si O Si O Si O O O O O Si O Hf Hf O Hf O O O O O O Hf O Hf Hf O Hf O Hf O O O O O Hf Hf Hf O O Hf O Hf O O O O Hf Hf O O O Hf O O O Hf O O Hf O O O Hf O O O O O O Hf O Hf O O O Hf O O Hf O O Hf O Rb Eu O Eu O O Eu Eu O Rb O Eu Eu O O O O O", "tags": "111010011010001111101001000000111001010101100100101101010011110010001110222112122122121111221112111212121121212122121122212221212111212212121221111111111111111111", "positions_angstrom": [[2.529, 5.882, 9.762], [4.468, 1.889, 11.978], [4.565, 0.453, 9.678], [3.048, 6.274, 8.278], [5.737, 6.01, 9.76], [3.704, 4.766, 5.813], [3.866, 1.414, 7.323], [4.788, 0.447, 11.305], [3.632, 9.859, 11.886], [5.513, 8.206, 5.198], [6.836, 4.865, 11.898], [8.765, 9.824, 6.131], [5.03, 0.634, 8.14], [2.208, 0.648, 5.374], [10.069, 10.046, 13.002], [6.176, 10.363, 11.798], [5.682, 7.356, 8.814], [1.984, 7.901, 11.971], [8.338, 1.581, 9.699], [8.962, 6.721, 6.322], [5.613, 7.094, 12.208], [8.94, 5.704, 7.602], [10.147, 10.12, 5.286], [2.721, 4.745, 10.896], [7.987, 1.631, 8.118], [7.657, 6.452, 5.352], [0.04, 3.918, 8.759], [5.44, 9.821, 7.249], [5.764, 9.775, 5.642], [8.961, 4.293, 8.398], [2.044, 9.674, 9.855], [5.442, 10.237, 15.265], [1.269, 1.532, 8.626], [3.611, 1.467, 5.723], [2.461, 5.691, 5.21], [5.579, 5.693, 11.328], [8.666, 0.412, 7.321], [9.536, 0.989, 10.558], [1.766, 6.825, 7.457], [1.037, 10.44, 8.849], [6.324, 6.992, 7.396], [8.165, 4.387, 9.768], [4.622, 2.38, 13.563], [6.371, 1.542, 8.19], [6.106, 6.777, 5.79], [9.042, 0.344, 11.967], [8.414, 3.063, 7.468], [5.112, 5.533, 5.387], [1.028, 10.244, 12.328], [1.471, 6.856, 5.848], [6.43, 8.528, 9.567], [10.131, 10.255, 9.672], [4.819, 0.511, 5.046], [3.122, 2.849, 14.04], [8.879, 8.308, 6.727], [4.208, 4.866, 11.526], [3.632, 4.993, 7.434], [3.628, 3.132, 5.4], [1.75, 4.969, 12.166], [0.114, 2.16, 10.815], [2.135, 9.419, 11.442], [6.977, 9.626, 15.051], [1.202, 9.896, 5.793], [1.726, 8.403, 5.313], [8.309, 5.082, 11.226], [1.096, 9.805, 7.397], [4.09, 7.516, 8.477], [7.354, 10.024, 5.314], [9.448, 4.56, 12.198], [2.335, 3.373, 10.136], [0.939, 2.82, 9.56], [10.402, 6.494, 5.58], [4.106, 9.466, 23.627], [9.363, 9.461, 23.64], [5.253, 0.713, 24.061], [0.404, 7.756, 18.353], [9.271, 0.652, 19.617], [0.327, 2.461, 22.243], [8.499, 4.153, 15.639], [5.578, 5.965, 22.242], [5.249, 4.216, 24.057], [6.977, 7.665, 20.47], [4.102, 5.962, 23.627], [8.109, 2.461, 22.056], [8.761, 8.721, 15.234], [1.444, 0.713, 22.525], [6.9, 4.186, 20.402], [5.793, 7.61, 18.752], [4.428, 5.396, 18.994], [8.487, 5.88, 19.847], [0.33, 9.463, 22.244], [8.104, 5.965, 22.056], [1.518, 7.689, 20.384], [5.245, 0.31, 16.755], [7.074, 5.968, 18.456], [1.439, 7.712, 22.521], [5.988, 4.117, 18.515], [8.388, 2.414, 19.985], [5.178, 7.378, 16.899], [2.813, 0.718, 24.0], [2.034, 4.531, 14.207], [0.006, 7.707, 24.055], [2.799, 6.093, 19.944], [5.249, 7.713, 24.058], [1.964, 6.423, 18.117], [9.886, 8.565, 16.769], [8.067, 0.713, 24.018], [2.688, 9.472, 19.895], [4.104, 2.462, 23.629], [6.836, 0.746, 20.429], [2.852, 5.959, 22.038], [9.389, 4.105, 19.822], [1.44, 4.211, 22.522], [2.858, 9.474, 22.04], [7.2, 2.414, 18.34], [5.584, 9.466, 22.248], [5.754, 0.853, 18.587], [1.903, 4.336, 20.366], [2.809, 4.214, 23.996], [9.361, 2.459, 23.639], [0.324, 5.96, 22.239], [8.437, 6.792, 15.066], [8.064, 7.714, 24.013], [6.694, 4.214, 22.538], [0.006, 4.21, 24.057], [1.619, 0.627, 20.455], [2.856, 2.461, 22.039], [1.13, 4.172, 15.906], [2.81, 7.715, 23.99], [6.783, 9.411, 18.533], [8.197, 9.538, 19.998], [0.554, 6.089, 14.379], [9.358, 5.959, 23.638], [4.091, 0.274, 19.455], [8.063, 4.212, 24.012], [8.113, 9.471, 22.057], [9.92, 5.382, 16.004], [0.01, 0.71, 24.06], [4.07, 7.88, 19.733], [6.698, 0.714, 22.542], [9.394, 7.88, 19.7], [5.583, 2.463, 22.249], [6.694, 7.714, 22.539], [9.79, 6.019, 17.877], [7.993, 1.964, 14.094], [3.818, 7.736, 13.364], [1.69, 9.281, 18.209], [6.701, 5.13, 14.954], [4.654, 2.632, 18.702], [3.45, 5.858, 14.53], [7.352, 8.602, 11.484], [2.778, 2.363, 19.838], [5.476, 4.5, 16.618], [2.004, 0.468, 15.995], [9.419, 8.538, 13.031], [10.539, 6.549, 12.341], [3.7, 5.875, 16.799], [9.925, 10.44, 14.535], [4.296, 9.181, 14.812], [5.69, 3.536, 13.826], [5.198, 1.048, 14.316], [8.589, 6.688, 11.064]]}, "run_times": ["melt and quench of 2 cells with the learned potential PET-MAD, 64 runs (162 atoms): 2,958 to 5,435 s each on 4 vCPUs (AMD EPYC, Intel Xeon).", "r²SCAN relaxation in VASP, 127 runs (162 atoms): 1,085 to 6,194 s each on 16 vCPUs (AMD EPYC, Intel Xeon).", "HSE06 single point in VASP, 4 runs (162 atoms): 1,265 to 1,934 s each on 16 vCPUs (AMD EPYC, Intel Xeon)."]}